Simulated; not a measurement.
{"formula": "Sr4(BO3)2(O2)", "space_group": "P-1", "property": "elastic stiffness", "method": {"name": "r²SCAN, from the stresses under strains of about 1% with the atoms relaxed, at 0 K", "program": "dft", "known_error": "In our tests of r²SCAN on semiconductors and insulators without moments, the bulk modulus was typically 6% from the measured one (167 crystals), and the shear modulus 4%, mostly too high (57)."}, "notes": ["The constants are the independent ones, in Voigt's notation, with x along a and y in the plane of a and b.", "The first three moduli are a polycrystal's, as Hill's means of Reuss's and Voigt's bounds, and they give the sound speeds and the Debye temperature. The hydrostatic bulk modulus is a single crystal's, in the limit of zero pressure. The minimum conductivity is Cahill's estimate of what vibrations alone would carry in the same solid fully disordered, at high temperature, and isn't the crystal's.", "An elastically stable crystal can still have unstable vibrations.", "The remaining notes are on the crystal's structure and ground state.", "The gap in r²SCAN is typically 20 to 30% too narrow, by our tests."], "caution": "The crystal's structure or ground state is in some doubt; see the notes after the results.", "structure": {"cell": {"a": 6.66, "b": 8.706, "c": 8.63, "alpha": 120.43, "beta": 88.8, "gamma": 104.02}, "sites": [["Sr", "2i", 0.1696, 0.102, 0.3814], ["Sr", "2i", 0.2138, 0.3902, 0.8776], ["Sr", "2i", 0.2615, 0.6093, 0.465], ["Sr", "2i", 0.278, 0.0181, 0.9069], ["B", "2i", 0.0032, 0.3089, 0.1385], ["B", "2i", 0.4708, 0.6382, 0.7811], ["O", "2i", -0.001, 0.2861, 0.2877], ["O", "2i", 0.0421, 0.8449, 0.0355], ["O", "2i", 0.0595, 0.484, 0.167], ["O", "2i", 0.2161, 0.0708, 0.6526], ["O", "2i", 0.1792, 0.8838, 0.4874], ["O", "2i", 0.3757, 0.465, 0.6343], ["O", "2i", 0.4897, 0.202, 0.2307], ["O", "2i", 0.4728, 0.3455, 0.0578]], "relaxed_in": "r²SCAN", "starting_structure": "a calculated one from the Alexandria database"}, "values": {"bulk_modulus_GPa": 62.3, "shear_modulus_GPa": 27.1, "young_modulus_GPa": 71.0, "poisson_ratio": 0.31, "elastically_stable": true, "elastic_constants_GPa": {"C11": 74.7, "C12": 47.1, "C13": 36.3, "C22": 138, "C23": 57.1, "C33": 116, "C44": 34.6, "C55": 25.4, "C66": 20.6, "C14": -2.0, "C15": -1.1, "C16": -4.8, "C24": -10.5, "C25": 6.1, "C26": -8.1, "C34": -11.0, "C35": 10.0, "C36": -13.0, "C45": -1.1, "C46": 1.7, "C56": -0.4}, "density_g_per_cm3": 4.0, "hydrostatic_bulk_modulus_GPa": 56.9, "bulk_modulus_bounds_GPa": [56.9, 67.7], "shear_modulus_bounds_GPa": [25.5, 28.6], "universal_anisotropy_index": 0.8, "bulk_over_shear_modulus": 2.3, "young_moduli_along_x_y_z_GPa": [54.5, 95.0, 79.0], "linear_compressibilities_along_x_y_z_per_TPa": [9.65, 2.29, 5.66], "longitudinal_sound_speed_km_per_s": 4.96, "transverse_sound_speed_km_per_s": 2.6, "mean_sound_speed_km_per_s": 2.91, "debye_temperature_K": 353, "minimum_lattice_thermal_conductivity_W_per_m_K": 0.94}, "ground_state": {"method": "r²SCAN", "program": "dft", "energy_above_hull_meV_per_atom": 53, "magnetic_order": "none"}, "notes_on_the_results": {"notes": ["The remaining notes are on the crystal's structure and ground state.", "The crystal's relaxation moved far from the starting structure."]}, "run_times": {"this_property": ["r²SCAN relaxation in a fixed cell for the elastic constants, 13 runs (28 atoms, 48 k-points): from 15 s (3 steps) to 55 s (6 steps) on 16 vCPUs, summing to 5.7 min."]}}